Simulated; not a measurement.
{"formula": "KLi2I3", "space_group": "P-4m2", "property": "band gap", "method": {"name": "HSE06, without phonons or spin–orbit coupling, but for the values that name the coupling", "program": "dft"}, "notes": ["The change that spin–orbit coupling makes to the gap is from HSE06 made self-consistent with it."], "values": {"band_gap_eV": 4.86, "gap_type": "indirect", "valence_top_at": "X", "conduction_bottom_at": "Γ", "least_direct_gap_eV": 4.99, "least_direct_gap_at": "Γ", "band_gap_with_spin_orbit_eV": 4.64, "least_direct_gap_with_spin_orbit_eV": 4.69}, "structure": {"cell": {"a": 4.347, "c": 10.796}, "sites": [["K", "1a", 0, 0, 0], ["Li", "2g", 0, 0.5, 0.3473], ["I", "1d", 0, 0, 0.5], ["I", "2f", 0.5, 0.5, 0.1891]], "relaxed_in": "r²SCAN+rVV10", "starting_structure": "a calculated one, made by putting other elements into a structure from the Materials Project or the Crystallography Open Database and relaxing it with the learned potential PET-OMat"}, "ground_state": {"method": "r²SCAN+rVV10", "program": "dft", "energy_above_hull_meV_per_atom": 20, "band_gap_eV": 4.44, "band_gap_with_spin_orbit_eV": 4.26, "magnetic_order": "none"}, "notes_on_the_results": {"on_the_method": {"known_error": "In our tests on ten ionic halides to which it gave 4 to 6 eV, HSE06 was 1.1 to 2.6 eV narrower than the measured band gap."}}, "run_times": {"this_property": ["HSE06 single point with band energies, 2 runs (6 atoms): 6 s (16 k-points, bands at 1 k-point) and 12 s (36 k-points, bands at 2 k-points) on 16 vCPUs (Intel Xeon).", "HSE06+SOC single point with band energies (6 atoms, 16 k-points, bands at 1 k-point): 33 s on 16 vCPUs (Intel Xeon).", "Together these used 14 vCPU-minutes."]}}